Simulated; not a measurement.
{"formula": "MnNi3Cu4", "space_group": "C2/m", "property": "altermagnetism and spin splitting", "method": {"name": "r²SCAN", "program": "dft", "known_error": "Its classing of a given order agreed with a second analysis for all 137 antiferromagnets in our tests, so it is as sure as the calculated order and structure."}, "notes": ["The remaining notes are on the crystal's structure and ground state.", "r²SCAN can give a metal moments that are too large, or that the real one lacks, and can choose the wrong order."], "structure": {"cell": {"a": 16.914, "b": 2.549, "c": 4.316, "beta": 103.98}, "sites": [["Mn", "2a", 0, 0, 0], ["Ni", "2d", 0, 0.5, 0.5], ["Ni", "4i", 0.3747, 0, 0.0303], ["Cu", "4i", 0.1253, 0, 0.4755], ["Cu", "4i", 0.2491, 0, 0.2482]], "relaxed_in": "r²SCAN", "starting_structure": "a calculated one from the Alexandria database"}, "values": {"is_altermagnet": false, "largest_spin_moment_within_a_sphere_μB": 3.59}, "ground_state": {"method": "r²SCAN", "program": "dft", "energy_above_hull_meV_per_atom": 88, "magnetic_order": "antiferromagnetic"}, "notes_on_the_results": {"notes": ["In the calculated order, spins are opposed in all of the Mn–Mn pairs at 2.55 Å. The real crystal's pattern can be another.", "It isn't an altermagnet, since a translation takes one spin's atoms to the other's, which makes the two spins' bands the same at every k-point. None of the orders that were searched is one."]}}